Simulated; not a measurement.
{"formula": "La3ScSb5", "space_group": "P6_3/mcm", "property": "relaxed structure and formation energy", "method": {"name": "r²SCAN+rVV10", "program": "dft"}, "notes": ["A learned potential took the relaxation's first steps, and DFT finished it. No distortion of lower symmetry was looked for, except any that an order of spins or orbitals brings, so the crystal may be unstable against one.", "The values with spin–orbit coupling rest on a further run, with no atom moved. All the others leave it out.", "The hull is built from a list of measured and predicted phases of these elements, in the same method. Most of those were relaxed by a learned potential and then loosely by DFT, which in a few left the potential's cell as it was.", "In our tests the cohesive energies of 22 transition metals missed by 0.4 eV per atom on average, and a compound carries its elements' errors in proportion.", "The states at the Fermi level are averaged over about 0.1 eV.", "A label such as Sb1 counts that element's sites, in the structure's order.", "The formation energy is relative to double hcp La, hcp Sc (ferromagnetic in r²SCAN+rVV10, unlike the real metal; the moments lower that metal by about 40 meV per Sc atom) and rhombohedral Sb.", "Our list of phases has no other structure of this formula, so none was compared."], "values": {"formation_energy_eV_per_atom": -1.278, "energy_above_hull_meV_per_atom": 0, "cohesive_energy_eV_per_atom": 4.71, "band_gap_eV": 0.0, "states_at_fermi_level_per_eV_per_atom": 0.27, "unenhanced_sommerfeld_coefficient_mJ_per_K2_per_mol_of_atoms": 0.63, "density_g_per_cm3": 6.94, "volume_Å3_per_atom": 28.46, "magnetic_order": "none", "formation_energy_with_spin_orbit_eV_per_atom": -1.285, "band_gap_with_spin_orbit_eV": 0.0, "states_at_fermi_level_with_spin_orbit_per_eV_per_atom": 0.26, "dimensions_of_bonding": 3, "is_polar": false, "nearest_neighbours_Å": {"Sc–Sb": 2.94, "Sb–Sb": 3.2, "La–Sb": 3.24}, "neighbours": {"La": "9 Sb at 3.24 to 3.48 Å and 2 La at 3.92 Å", "Sc": "6 Sb at 2.94 Å and 2 Sc at 3.20 Å", "Sb1": "2 Sb at 3.20 Å and 6 La at 3.40 Å", "Sb2": "2 Sc at 2.94 Å (66° apart) and 5 La (2 at 3.24, 2 at 3.42 and 1 at 3.48 Å)"}, "lowest_mixture_of_other_formulas": [{"formula": "LaSb", "space_group": "Fm-3m", "share_of_atoms": 0.444, "formation_energy_eV_per_atom": -1.52, "structure_is_from": "the Materials Project"}, {"formula": "LaSb2", "space_group": "Cmce", "share_of_atoms": 0.333, "formation_energy_eV_per_atom": -1.043, "structure_is_from": "the Materials Project"}, {"formula": "ScSb", "space_group": "Fm-3m", "share_of_atoms": 0.222, "formation_energy_eV_per_atom": -1.13, "structure_is_from": "the Materials Project"}], "energy_above_that_mixture_meV_per_atom": -4}, "structure": {"cell": {"a": 9.616, "c": 6.398}, "sites": [["La", "6g", 0.3818, 0, 0.25], ["Sc", "2b", 0, 0, 0], ["Sb", "4d", "1/3", "2/3", 0], ["Sb", "6g", 0.7432, 0, 0.25]], "relaxed_in": "r²SCAN+rVV10", "before_relaxation": {"source": "a guess, made by putting other elements into another crystal's structure, and relaxing or resizing it with learned potentials", "space_group": "P6_3/mcm", "cell": {"a": 9.687, "c": 6.446}, "sites": [["La", "6g", 0.3825, 0, 0.25], ["Sc", "2b", 0, 0, 0], ["Sb", "4d", "1/3", "2/3", 0], ["Sb", "6g", 0.7434, 0, 0.25]]}}, "notes_on_the_results": {"notes": ["The relaxed crystal is itself among the listed phases, one built by analogy with a form of La₃ScBi₅.", "No lower state came from starting with parallel spins.", "Its electrons could fill whole bands, but these overlap the next by at least 1.00 eV."], "on_the_method": {"known_error": "On compounds with a large volume per atom in our tests, it missed measured formation enthalpies by 0.06 eV per atom and volumes by 1.7% on average. Its competing phases and elements may have used any of our builds. Put on one zero, their energies agreed within 0.13 meV per atom in nine of ten, but about one magnetic run in fifty ended in another state."}}, "run_times": {"relaxation_and_ground_state": ["The learned potential PET-MAD, first guess at the structure, which DFT may not use (18 atoms): 11 s on 4 vCPUs (AMD EPYC).", "r²SCAN+rVV10 single point, 2 runs (18 atoms): 24 s (96 k-points, light settings) and 38 s (36 k-points, spin-polarised) on 4 vCPUs (Intel Xeon).", "r²SCAN+rVV10 single point, 3 runs (18 atoms): from 7 s (96 k-points, spin-polarised, light settings) to 24 s (216 k-points) on 16 vCPUs, summing to 49 s.", "r²SCAN+rVV10 relaxation, 2 runs (18 atoms, 5 steps): 15 s (216 k-points) and 33 s (96 k-points) on 16 vCPUs.", "r²SCAN+rVV10 single point with band energies (18 atoms, 96 k-points, bands at 72 k-points): 35 s on 16 vCPUs (Intel Xeon).", "r²SCAN+rVV10 single point with density of states (18 atoms, 45 k-points, 360-point k-mesh for the density of states): 18 s on 16 vCPUs (Intel Xeon).", "r²SCAN+rVV10+SOC single point with density of states (18 atoms, 45 k-points, 360-point k-mesh for the density of states): 33 s on 16 vCPUs (AMD EPYC).", "Together these used 54 vCPU-minutes."]}}